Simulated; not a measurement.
{"formula": "RbTlHgTe2", "space_group": "P2/c", "property": "relaxed structure and formation energy", "method": {"name": "r²SCAN+rVV10", "program": "our DFT code"}, "notes": ["A learned potential took the relaxation's first steps, and DFT finished it. No distortion of lower symmetry was looked for, except any that an order of spins or orbitals brings, so the crystal may be unstable against one.", "The values with spin–orbit coupling rest on a further run, with no atom moved. All the others leave it out. In our tests on six compounds, our DFT code and VASP differed by 0.01 eV per atom on average in the coupling's effect on the formation energy.", "The hull is built from a list of measured and predicted phases of these elements, in the same method. Most of those were relaxed by a learned potential and then loosely by DFT, which in a few left the potential's cell as it was.", "Without spin–orbit coupling, which lowers free atoms of Tl, Pb, Bi and Po, the cohesive energy is too high.", "Our list of phases has no other structure of this formula, so none was compared.", "Without spin–orbit coupling, a narrow gap in r²SCAN+rVV10 of a compound of Sb, Te, Hg or Tl can be too wide as well as too narrow."], "values": {"formation_energy_eV_per_atom": -0.538, "energy_above_hull_meV_per_atom": 61, "cohesive_energy_eV_per_atom": 2.32, "band_gap_eV": 1.14, "gap_is_direct": false, "least_direct_gap_eV": 1.24, "density_g_per_cm3": 6.51, "volume_Å3_per_atom": 38.04, "magnetic_order": "none", "formation_energy_with_spin_orbit_eV_per_atom": -0.526, "band_gap_with_spin_orbit_eV": 1.12, "least_direct_gap_with_spin_orbit_eV": 1.19, "dimensions_of_bonding": 3, "is_polar": false, "nearest_neighbours_Å": {"Hg–Te": 2.67, "Tl–Te": 3.16, "Rb–Te": 3.66}, "neighbours": {"Rb": "6 Te (2 at 3.66 and 4 at 3.81 Å)", "Tl": "4 Te (2 at 3.16 and 2 at 3.72 Å) and 2 Hg at 3.30 Å [TlTe₄, with angles of 92, 96, 112 and 139°]", "Hg": "2 Te at 2.67 Å (180° apart) and 2 Tl at 3.30 Å [2 more Te at 3.78 Å]", "Te": "1 Hg at 2.67 Å, 2 Tl at 3.16 and 3.72 Å and 3 Rb (1 at 3.66 and 2 at 3.81 Å)"}, "shortest_distances_of_other_pairs_Å": {"Hg–Hg": 3.77, "Tl–Tl": 3.87}, "lowest_mixture_of_other_formulas": [{"formula": "Rb2Hg3Te4", "space_group": "Pbcn", "share_of_atoms": 0.45, "formation_energy_eV_per_atom": -0.601, "structure_is_from": "the Materials Project"}, {"formula": "Tl2Te", "space_group": "C2/c", "share_of_atoms": 0.3, "formation_energy_eV_per_atom": -0.342, "structure_is_from": "the Materials Project"}, {"formula": "Rb2HgTe2", "space_group": "Ibam", "share_of_atoms": 0.25, "formation_energy_eV_per_atom": -0.904, "structure_is_from": "OQMD"}], "energy_above_that_mixture_meV_per_atom": 61}, "structure": {"cell": {"a": 8.044, "b": 6.316, "c": 7.537, "beta": 96.51}, "sites": [["Rb", "2e", 0, 0.2381, 0.25], ["Tl", "2f", 0.5, 0.071, 0.25], ["Hg", "2b", 0.5, 0.5, 0], ["Te", "4g", 0.2415, 0.2759, 0.8452]], "relaxed_in": "r²SCAN+rVV10", "before_relaxation": {"source": "a calculated one from the Alexandria database", "space_group": "P2/c", "cell": {"a": 8.064, "b": 6.272, "c": 8.726, "beta": 93.77}, "sites": [["Rb", "2e", 0, 0.266, 0.25], ["Tl", "2f", 0.5, 0.067, 0.25], ["Hg", "2b", 0.5, 0.5, 0], ["Te", "4g", 0.2431, 0.2609, 0.8942]]}}, "notes_on_the_results": {"notes": ["Through its 4 Te, Tl shares edges with 2 Tl. That count leaves out Rb and Hg.", "The formation energy is relative to bcc Rb, hcp Tl, solid Hg and trigonal Te.", "No moments survive from a start with parallel spins.", "The band gap is indirect, from a point near k = (0.5, 0.4, 0) to the zone-boundary point k = (0.5, 0, 0). The least direct gap lies at a point near k = (0.5, 0.07, 0). Here k is in the reciprocal axes of the conventional cell."], "on_the_method": {"known_error": "On compounds with a large volume per atom in our tests, it missed measured formation enthalpies by 0.06 eV per atom and volumes by 1.7% on average. Its competing phases and elements may have used any of our builds. Put on one zero, their energies agreed within 0.13 meV per atom in nine of ten, but about one magnetic run in fifty ended in another state."}}, "run_times": {"relaxation_and_ground_state": ["The learned potential PET-MAD, first guess at the structure, which DFT may not use (10 atoms): 16 s on 4 vCPUs (AMD EPYC).", "Our DFT code, r²SCAN+rVV10 single point, 2 runs (10 atoms): 10 s (16 k-points) and 24 s (24 k-points, spin-polarised) on 4 vCPUs (Intel Xeon).", "Our DFT code, r²SCAN+rVV10 relaxation, 3 runs (10 atoms): from 14 s (120 k-points, 2 steps) to 21 s (24 k-points, 12 steps) on 16 vCPUs (Intel Xeon), summing to 50 s.", "Our DFT code, r²SCAN+rVV10 single point with band energies, 2 runs (10 atoms, 24 k-points): 11 s (bands at 61 k-points) and 22 s (bands at 85 k-points) on 16 vCPUs (Intel Xeon).", "Our DFT code, r²SCAN+rVV10 single point with band energies (10 atoms, 24 k-points, bands at 9 k-points): 12 s on 4 vCPUs (Intel Xeon).", "Our DFT code, r²SCAN+rVV10+SOC single point with band energies (10 atoms, 16 k-points, bands at 15 k-points): 22 s on 16 vCPUs (Intel Xeon).", "Together these used 32 vCPU-minutes."]}}